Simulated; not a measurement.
{"formula": "BaFe2(PO4)2", "space_group": "P1", "property": "a calculation that gave no result", "of": {"calculation": "a core-hole calculation", "settings": {"element": "O", "functional": "hse06"}}, "method": {"name": "a core-hole calculation in HSE06, for the crystal as relaxed in r²SCAN+U (U = 2.5 eV on Fe)", "program": "dft"}, "notes": ["The remaining notes are on the crystal's structure and ground state.", "In our tests on oxides, the gap in r²SCAN with a U missed measured ones by 0.5 eV on average, and was about as often too wide as too narrow.", "r²SCAN+U can choose the wrong magnetic order, or give one to a crystal that really has none.", "With a U, an order of the d orbitals can distort a crystal far more than it really does."], "structure": {"cell": {"a": 4.882, "b": 4.887, "c": 8.27, "alpha": 73.25, "beta": 73.7, "gamma": 60.16}, "sites": [["Ba", "1a", 0, 0, 0], ["Fe", "1a", 0.1728, 0.1665, 0.4898], ["Fe", "1a", 0.8265, 0.8405, 0.5106], ["P", "1a", 0.4232, 0.4301, 0.7279], ["P", "1a", 0.5822, 0.5792, 0.2728], ["O", "1a", 0.1552, 0.4438, 0.6528], ["O", "1a", 0.2579, 0.853, 0.3394], ["O", "1a", 0.3497, 0.3614, 0.9215], ["O", "1a", 0.4347, 0.7567, 0.6679], ["O", "1a", 0.5769, 0.2495, 0.3419], ["O", "1a", 0.6369, 0.6411, 0.0791], ["O", "1a", 0.7536, 0.1609, 0.665], ["O", "1a", 0.8579, 0.5733, 0.3352]], "relaxed_in": "r²SCAN+U (U = 2.5 eV on Fe)", "starting_structure": "a calculated one from the Materials Project"}, "ground_state": {"method": "r²SCAN+U", "program": "dft", "energy_above_hull_meV_per_atom": 0, "magnetic_order": "antiferromagnetic"}, "notes_on_the_results": {"notes": ["It was stopped before it finished.", "The remaining notes are on the crystal's structure and ground state.", "The crystal's relaxation began in space group R-3 with 13 atoms in the primitive cell, and didn't keep that symmetry."]}, "run_times": {"this_calculation": ["HSE06 single point (26 atoms, 16 k-points, spin-polarised): 13 min on 16 vCPUs (AMD EPYC).", "PBEsol+U DFPT permittivity and Born charges with their ground state (26 atoms, 36 k-points, 96-point k-mesh for the field's response in a reduced basis, spin-polarised): 5.3 min on 16 vCPUs (AMD EPYC).", "pydefect, image-charge correction: 2 s on 4 vCPUs (AMD EPYC).", "HSE06 ΔSCF core-level binding energy from a ground state and a core-hole run (52 atoms, 8 k-points, spin-polarised): 79 min on 16 vCPUs (AMD EPYC).", "HSE06 ΔSCF core-level binding energy from a ground state and a core-hole run, unfinished (52 atoms, 8 k-points, spin-polarised): 6.0 h on 16 vCPUs (AMD EPYC).", "Together these used 122 vCPU-hours."]}}